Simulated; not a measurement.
{"formula": "Zr2CoRu", "space_group": "Fm-3m", "property": "magnetic ground state among collinear orders", "method": {"name": "r²SCAN", "program": "dft", "known_error": "On metals of V to Ni other than oxides and halides in our tests, it told rightly whether a magnet has a net moment or is an antiferromagnet in 82 of 96, made strong magnets' net moments 14% too large on average, and gave moments to 13 of 22 that have no magnetic order. Its competing phases and elements may have used any of our builds. Put on one zero, their energies agreed within 0.13 meV per atom in nine of ten, but about one magnetic run in fifty ended in another state."}, "notes": ["The moments are spins alone, and a site's is that within a sphere whose radius is about 0.4 of its atom's shortest bond.", "The polarisation is averaged over about 0.1 eV.", "Moments that are too large can reverse the polarisation's sign, as they do in iron.", "r²SCAN puts the magnetic metals Cr, Fe and Co too low in energy beside many of their compounds, so one that has been made can seem unstable, most of all where that element is among its competing phases.", "In our tests r²SCAN made most magnetic metals' net moments too large, a few by over half. A weak moment can be several times too large, and even a large one may not be real."], "caution": "Some of these results are doubtful; see the notes after them.", "structure": {"cell": {"a": 6.481}, "sites": [["Zr", "8c", 0.25, 0.25, 0.25], ["Co", "4a", 0, 0, 0], ["Ru", "4b", 0.5, 0.5, 0.5]], "relaxed_in": "r²SCAN", "starting_structure": "a calculated one from the Alexandria database"}, "values": {"magnetic_order": "ferromagnetic", "kind_of_order_is_decided_in_this_method": true, "net_moment_μB_per_formula_unit": 1.09, "magnetisation_T": 0.19, "site_moments_μB": {"Zr": -0.13, "Co": 1.52, "Ru": 0.21}, "spin_polarisation_at_fermi_level_percent": 56, "list_of_orders": [{"order": "parallel spins", "energy_meV_per_magnetic_atom": 0}, {"order": "spins opposed in 2/3 of the Co–Co pairs at 4.58 Å and none at 6.48 Å", "energy_meV_per_magnetic_atom": 26}, {"order": "spins opposed in 1/3 of the Co–Co pairs at 4.58 Å and 1/3 at 6.48 Å", "energy_meV_per_magnetic_atom": 57}, {"order": "spins opposed in 2/3 of the Co–Co pairs at 4.58 Å and 1/3 at 6.48 Å", "energy_meV_per_magnetic_atom": 67}]}, "ground_state": {"method": "r²SCAN", "program": "dft", "energy_above_hull_meV_per_atom": 25}, "notes_on_the_results": {"notes": ["By their coarse meshes of k-points, the list's energies can be several meV off.", "This is the lowest state found from six collinear starts. The list's distances and energies, per Co, are from rougher runs with fewer k-points, on the structure relaxed from parallel spins. With the two compared states relaxed and with the full k-points, the best other state lies 26 meV per Co higher. The list leaves out further states, from +114 up."]}}